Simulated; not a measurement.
{"formula": "AuAlTe2", "space_group": "I-42m", "property": "effective masses", "method": {"name": "r²SCAN+rVV10 without spin–orbit coupling or phonons, as the bare bands' conductivity masses, averaged over each edge's carriers at 300 K", "program": "The DFT code and BoltzTraP2 26.3.1", "known_error": "In our tests against HSE06 with spin–orbit coupling, r²SCAN's mean masses were 8% off for the electrons of 12 semiconductors and 13% off for the holes of nine, which were mostly too light."}, "notes": ["A carrier's mass is the harmonic mean over directions.", "The distance to the next band is the least at one k-point, among the states within 0.1 eV of the edge.", "Spin–orbit coupling on its heavy atoms can change the masses markedly.", "Coordinates of k are in the reciprocal axes of the conventional cell.", "The remaining notes are on the crystal's structure and ground state.", "The gap in r²SCAN+rVV10 is typically 20 to 30% too narrow, by our tests."], "structure": {"cell": {"a": 6.077, "c": 13.455}, "sites": [["Au", "4e", 0, 0, 0.1041], ["Al", "4d", 0, 0.5, 0.25], ["Te", "8i", 0.2048, 0.2048, 0.368]], "relaxed_in": "r²SCAN+rVV10", "starting_structure": "a calculated one from the Alexandria database"}, "values": {"electron_mass_mₑ": 0.33, "electron_masses_by_direction_mₑ": {"in the ab plane": 0.25, "along c": 0.86}, "electron_density_of_states_mass_mₑ": 0.36, "effective_density_of_conduction_states_at_300_K_per_cm3": 5.3e+18, "conduction_bottom_at": "Γ", "distance_to_the_next_conduction_band_eV": 0.96, "hole_mass_mₑ": 0.45, "hole_masses_by_direction_mₑ": {"in the ab plane": 0.33, "along c": 1.7}, "hole_density_of_states_mass_mₑ": 2.1, "effective_density_of_valence_states_at_300_K_per_cm3": 7.5e+19, "valence_top_at": "near k = (0.25, 0.25, 0)", "distance_to_the_next_valence_band_eV": 0.0}, "ground_state": {"method": "r²SCAN+rVV10", "program": "dft", "energy_above_hull_meV_per_atom": 58, "magnetic_order": "none"}, "notes_on_the_results": {"notes": ["The remaining notes are on the crystal's structure and ground state.", "Another structure of this formula, one from OQMD in space group Ibam, lies 50 meV per atom below the crystal."]}, "run_times": {"this_property": ["r²SCAN+rVV10 single point with band energies, 2 runs (8 atoms, 36 k-points): 8 s (bands at 1 k-point) and 18 s (bands at 27 k-points) on 4 vCPUs (Intel Xeon).", "r²SCAN+rVV10 single point with band energies, 5 runs (8 atoms, 36 k-points): from 6 s (bands at 248 k-points) to 21 s (bands at 320 k-points) on 16 vCPUs, summing to 70 s.", "BoltzTraP2, band interpolation and Boltzmann transport (8 atoms, 5 bands, 643 irreducible k-points): 14 s on 4 vCPUs (AMD EPYC).", "Together these used 21 vCPU-minutes."]}}